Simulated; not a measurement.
{"formula": "KPb2Cl5", "space_group": "P2_1/c", "property": "the band gap in LAK, TASK, mTASK or HLE17, semilocal stand-ins for a hybrid", "method": {"name": "a meta-GGA made for gaps, starting from the crystal as relaxed in r²SCAN+rVV10", "program": "VASP 6.6.1", "settings": {"functional": "mTASK"}, "run_in": "mTASK", "in_general": "Each meta-GGA is self-consistent on the ground state's structure and magnetic order, without spin–orbit coupling. Against measured gaps, our mean signed errors for s–p semiconductors and for insulators over 4.5 eV were: TASK +0.1 and −0.5 eV, mTASK +0.4 and +0.5, LAK −0.2 and −2.4, HLE17 −0.3 and −1.7, and r²SCAN −0.6 and −2.5. All were low for oxides with empty d shells, and TASK averaged −0.7 in oxides and fluorides. VASP gives the levels, and our own scripts find the band edges. Any check in GPAW calls Libxc through a wrapper of our own for LAK and HLE17, and makes some of its PAW files afresh.", "caveats": ["With Tl, Pb or Bi, mTASK's gaps lay 1.0 eV over the measured ones on average in our six tests, partly for want of spin–orbit coupling."]}, "notes": ["With Tl, Pb or Bi, mTASK's gaps lay 1.0 eV over the measured ones on average in our six tests, partly for want of spin–orbit coupling."], "structure": {"cell": {"a": 8.81, "b": 7.871, "c": 12.409, "beta": 89.98}, "sites": [["K", "4e", 0.0088, 0.0513, 0.3302], ["Pb", "4e", 0.2449, 0.5689, 0.4931], ["Pb", "4e", 0.5065, 0.0124, 0.3248], ["Cl", "4e", 0.0422, 0.1786, 0.0843], ["Cl", "4e", 0.2638, 0.6891, 0.7222], ["Cl", "4e", 0.2702, 0.156, 0.8113], ["Cl", "4e", 0.2747, 0.5386, 0.9988], ["Cl", "4e", 0.4571, 0.1671, 0.0978]], "relaxed_in": "r²SCAN+rVV10", "starting_structure": "a measured one from the Crystallography Open Database"}, "values": {"band_gap_in_mTASK_in_eV": 5.73, "excess_of_the_least_direct_gap_over_the_band_gap_in_mTASK_in_eV": 0.1}, "notes_on_the_results": {"notes": ["Band gap in mTASK, by VASP, on the structure that r²SCAN+rVV10 gave: 5.73 eV, indirect, from Γ to a point near k = (0.11, 0.33, 0.28). The least direct gap is 5.83 eV, at a point near k = (0.15, 0.22, 0.12). Here k is in the reciprocal axes of the conventional cell.", "Band gap in r²SCAN+rVV10 itself, by our DFT code in the ground state: 4.03 eV, indirect, from Γ to a point near k = (0.06, 0.39, 0.33)."]}, "run_times": {"this_calculation": ["VASP, mTASK ground state and band-edge search (32 atoms, 18 k-points): 89 min on 16 vCPUs (AMD EPYC)."]}}